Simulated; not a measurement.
{"subject": "A step of wet etching: the Si–Si bond of Si(SiH₃)₂(OH)–SiH₃, attacked in water by HF with HCl, with 3 further water molecules", "context": "The cluster is a free molecule that stands for one site of silicon, with no lattice to hold it. The etchant is met in HF–HCl cleans. Clusters and etchants are crossed systematically, so this needn't be a workable etch, and one step's rate isn't a film's etch rate.", "cluster_smiles": "O[Si:1]([SiH3])([SiH3])[SiH3:2]", "etchant_smiles": "[FH:3].Cl", "numbered_atoms": "1 is the centre, 2 leaves it, and 3 or an atom like it attacks. Protons on N, O, S and halogens are free to move, so the names are of the starting forms.", "total_charge": 0, "method": {"search": "A learned potential (OrbMol-v2), with a correction for the solvent that we fitted to DFT, searched at random for the complexes, intermediates and saddles, with protons passing directly or by way of the other molecules. It kept only paths on which the named etchant breaks the named bond, though a water may bind the centre too, and which leave the cluster's other bonds whole. So an attack by another of the molecules, on another bond or on a capping group may be faster. Most of that search ran on a quicker network that we taught to copy the potential, which then refined the lowest. All structures are closed shells, so no path by way of radicals, or of the solid's own electrons and holes, was searched.", "structures_and_vibrations": "B3LYP-D4 in PySCF, in a C-PCM continuum of water with SMD's radii (but at least 2 Å for metals), then converged the lowest candidates, followed each saddle downhill to both its ends by relaxations in short steps, and gave the vibrations, by differences of its forces. Its basis is def2-SVP on H to F, and def2-TZVP on heavier atoms without the main groups' f functions, with diffuse functions on N, chalcogens and halogens. Every structure, vibration and energy here is from DFT or beyond. ", "energies": "Final energies are single points by PySCF, in the def2-TZVPD basis with density fitting, in SMD's continuum of water at 25 °C, with SMD18's radii for Br and I and at least 2 Å for each metal. Elements past Kr have def2's scalar-relativistic core potentials, and there is no other relativity, no spin–orbit coupling and no counterpoise correction. The second continuum is C-PCM, with 1.2 times the van der Waals radii (1.32 Å for H, and at least 2.4 Å for metals) and no surface tensions. The values in a vacuum are on the same structures. There most ions with two or more negative charges don't bind their last electrons, which only the basis holds in. CCSD(T) is a composite estimate of its basis limit in a vacuum, with ωB97M-V's solvation energy added: Hartree–Fock in quadruple zeta, MP2's correlation extrapolated from triple and quadruple zeta (both by PySCF), and Psi4's DLPNO-CCSD(T) less its local MP2 in triple zeta, with its normal cut-offs, but for a tight one on pairs and looser ones on triples. The bases are jun-cc-pV(n+d)Z for H, B to F and Al to Cl, cc-pwCVnZ for the d block, and aug-cc-pwCVnZ less its highest diffuse shell for the heavier p block, with core potentials from Cu on. The d block's outer cores and the heavier p block's d shells are correlated, and other cores are frozen. On 14 small reactions of ours, the local approximation was 0.014 eV (0.6% of their mean size) from canonical CCSD(T) on average, and at most 0.04 eV (3%), and bound every complex a little too weakly.", "charges_and_bond_orders": "Charges, Wiberg's bond orders (both in intrinsic atomic orbitals) and frontier levels are ωB97M-V's in SMD. Atoms are numbered by their lines in that point's own structure, and angles are in degrees.", "free_energies": "A free energy adds to each method's energy the zero-point and thermal terms of a rigid rotor and harmonic oscillator, with Grimme's free-rotor entropy for soft modes, at 1 mol/L. Each state is the lowest arrangement that was found for it, with no symmetry number or entropy of conformers, so values are for one bond. Changes of conformer and of hydrogen bonds, the moves of protons away from an intermediate's centre or within the reactants' and products' complexes, and a metal's uptake of water are all taken to be fast.", "barriers_and_rates": "The barrier is the largest rise in free energy along the path, from the separate reactants, their complex, or any intermediate that is reached before that rise's top. B3LYP-D4, with estimated thermal terms, judges which minima off the path are so reached. But where such a minimum seemed deep enough to raise the barrier, and its way in lay within about 30 kJ/mol of that top, ωB97M-V at 25 °C settles it for all methods. Every method's barrier is along the path that is lowest by ωB97M-V, which needn't be its own lowest. Rates are Eyring's, with no tunnelling or recrossing. The continuum is that of pure water at 25 °C at every temperature, which is a rough stand-in for a hot or concentrated bath, and its own entropy is counted in the energy. Bringing molecules together costs a gas's entropy here, so a barrier from the separate reactants probably grows too fast with temperature, by roughly 15 kJ/mol in 100 K, and these rates give no reliable activation energy."}, "known_errors": "These calculations missed their check against measurements, in every method. On 31 measured rates of molecules in water, ωB97M-V's barriers are 13 kJ/mol (17%) off on average, which is over a hundredfold in rate. It orders 49 of 53 clearly different pairs of molecules' rates rightly, but its differences are about as far off as the measured ones are large. Against 19 etch rates of Si, Ge and their compounds, each taken as one site's barrier, it's 27 kJ/mol (30%) off, and orders only 16 of 21 clear pairs rightly, so it doesn't predict selectivities. Its 22 activation energies are 30 kJ/mol (51%) too low on average. No molecule tested an oxidation, fluoride's attack on Si, or any bond of Si or Ge but Si–O, and nothing tested HfO₂, ZrO₂, a low-k film or any III–V compound but AlN. For Si–Si and Si–H bonds, ωB97M-V's barriers are 4 kJ/mol (5%) off on average against five etch rates of silicon, in baths with no oxidant. In our own tests, three new searches in place of the one, with an earlier and less thorough way of following them up, moved 102 barriers by 4 kJ/mol (6%) on average, 13 of them by over 10, and by at most 26. Converging and vibrating the structures again in a triple-zeta basis on every atom moved 21 smaller cases' barriers by 1.2 kJ/mol (1.4%) on average, and by at most 4. The forces leave out the grid's response. Adding it, on a finer grid, moved 34 structures' free energies by 0.3 kJ/mol on average (0.4% of a typical barrier), and by at most 3.", "separate_reactants": {"about": "The zero of every level is the cluster alone at 1 mol/L, and the etchant together with its waters at 1 mol/L, each in the continuum. That leaves out the coming together of Cl⁻, H₃O⁺ and HF from a dilute bath, whose free energy is +45 kJ/mol by ωB97M-V at 1 mol/L, from three waters round each.", "cluster": {"centre": "Si2", "centre's_charge": 0.52, "centre's_neighbours": [{"atoms": "Si2–Si5", "group": "SiH₃, which leaves", "length_ang": 2.355, "bond_order": 0.95, "charge": 0.36}, {"atoms": "Si2–O1", "group": "OH", "length_ang": 1.682, "bond_order": 0.74, "charge": -0.9, "hydrogen_bonds_accepted": 0, "angle_from_the_leaving_atom": 111}, {"atoms": "Si2–Si3", "group": "SiH₃", "length_ang": 2.348, "bond_order": 0.97, "charge": 0.39, "angle_from_the_leaving_atom": 110}, {"atoms": "Si2–Si4", "group": "SiH₃", "length_ang": 2.355, "bond_order": 0.95, "charge": 0.36, "angle_from_the_leaving_atom": 109}], "highest_filled_eV": -9.275, "lowest_empty_eV": 0.667}, "etchant_with_its_waters": {"molecules": "Cl⁻ + HF + H₃O⁺ + 2 H₂O", "highest_filled_eV": -9.801, "imaginary_modes_counted_as_real_per_cm": ["38i"]}}, "mechanism": "associative: the centre takes a new group, and the bond breaks afterwards", "lowest_path_found": [{"point": "the reactants' complex", "molecules": "Si₄H₁₀O + HF + Cl⁻ + H₃O⁺ + 2 H₂O", "free_energy_at_25_C_kJ_per_mol": {"ωB97M-V": 15.2, "PBE0-D3(BJ)": 12.5, "r²SCAN-D4": 14.2, "LC-ωPBE-D3(BJ)": 16.5, "ωB97M-V in C-PCM": 15.5}, "energy_without_thermal_terms_by_ωB97M-V_kJ_per_mol": -47.5, "centre": "Si2", "centre's_charge": 0.48, "centre's_neighbours": [{"atoms": "Si2–Si5", "group": "SiH₃, which leaves", "length_ang": 2.353, "bond_order": 0.96, "charge": 0.38}, {"atoms": "Si2–O1", "group": "OH", "length_ang": 1.69, "bond_order": 0.71, "charge": -0.85, "hydrogen_bonds_accepted": 1, "angle_from_the_leaving_atom": 110}, {"atoms": "Si2–Si3", "group": "SiH₃", "length_ang": 2.348, "bond_order": 0.98, "charge": 0.39, "angle_from_the_leaving_atom": 111}, {"atoms": "Si2–Si4", "group": "SiH₃", "length_ang": 2.354, "bond_order": 0.96, "charge": 0.36, "angle_from_the_leaving_atom": 110}]}, {"point": "saddle 1", "what": "Between the two ends of its descents, Si2–F6 forms, H25 moves from F6 to O9 and H26 moves from O9 to O8.", "unstable_mode_per_cm": "328i", "that_mode_mostly_changes": ["O8–H26", "O9–H26"], "free_energy_at_25_C_kJ_per_mol": {"ωB97M-V": 73.4, "PBE0-D3(BJ)": 76.7, "r²SCAN-D4": 71.1, "LC-ωPBE-D3(BJ)": 80.9, "ωB97M-V in C-PCM": 85.7}, "energy_without_thermal_terms_by_ωB97M-V_kJ_per_mol": 12.8, "centre": "Si2", "centre's_charge": 0.69, "centre's_neighbours": [{"atoms": "Si2–Si5", "group": "SiH₃, which leaves", "length_ang": 2.441, "bond_order": 0.84, "charge": 0.19}, {"atoms": "Si2–O1", "group": "OH", "length_ang": 1.738, "bond_order": 0.63, "charge": -0.81, "hydrogen_bonds_accepted": 1, "angle_from_the_leaving_atom": 95}, {"atoms": "Si2–Si3", "group": "SiH₃", "length_ang": 2.356, "bond_order": 0.93, "charge": 0.35, "angle_from_the_leaving_atom": 96}, {"atoms": "Si2–Si4", "group": "SiH₃", "length_ang": 2.35, "bond_order": 0.94, "charge": 0.33, "angle_from_the_leaving_atom": 94}, {"atoms": "Si2–F6", "group": "F", "length_ang": 1.923, "bond_order": 0.28, "charge": -0.63, "hydrogen_bonds_accepted": 1, "angle_from_the_leaving_atom": 177}], "other_changing_bonds": [{"atoms": "F6–H25", "length_ang": 1.461, "bond_order": 0.17}, {"atoms": "O8–H26", "length_ang": 1.265, "bond_order": 0.37}, {"atoms": "O9–H25", "length_ang": 1.024, "bond_order": 0.65}, {"atoms": "O9–H26", "length_ang": 1.158, "bond_order": 0.47}], "other_imaginary_modes_counted_as_real_per_cm": ["5i"]}, {"point": "intermediate 1", "what": "an adduct", "molecules": "Si₄H₁₀OF⁻ + Cl⁻ + 2 H₃O⁺ + H₂O", "free_energy_at_25_C_kJ_per_mol": {"ωB97M-V": 68.7, "PBE0-D3(BJ)": 71.1, "r²SCAN-D4": 65.1, "LC-ωPBE-D3(BJ)": 74.5, "ωB97M-V in C-PCM": 78.9}, "energy_without_thermal_terms_by_ωB97M-V_kJ_per_mol": 8.9, "centre": "Si2", "centre's_charge": 0.71, "centre's_neighbours": [{"atoms": "Si2–Si5", "group": "SiH₃, which leaves", "length_ang": 2.449, "bond_order": 0.83, "charge": 0.18}, {"atoms": "Si2–O1", "group": "OH", "length_ang": 1.752, "bond_order": 0.6, "charge": -0.78, "hydrogen_bonds_accepted": 1, "angle_from_the_leaving_atom": 93}, {"atoms": "Si2–Si3", "group": "SiH₃", "length_ang": 2.358, "bond_order": 0.93, "charge": 0.34, "angle_from_the_leaving_atom": 94}, {"atoms": "Si2–Si4", "group": "SiH₃", "length_ang": 2.355, "bond_order": 0.94, "charge": 0.32, "angle_from_the_leaving_atom": 93}, {"atoms": "Si2–F6", "group": "F", "length_ang": 1.844, "bond_order": 0.33, "charge": -0.64, "hydrogen_bonds_accepted": 1, "angle_from_the_leaving_atom": 175}]}, {"point": "saddle 2", "what": "Between the two ends of its descents, Si2–Si5 breaks, H11 moves from O1 to Si5 and H26 moves from O9 to O1.", "unstable_mode_per_cm": "60i", "that_mode_mostly_changes": ["Si2–Si5", "Si5–H11"], "free_energy_at_25_C_kJ_per_mol": {"ωB97M-V": 117.0, "PBE0-D3(BJ)": 122.1, "r²SCAN-D4": 120.3, "LC-ωPBE-D3(BJ)": 135.9, "ωB97M-V in C-PCM": 129.5}, "energy_without_thermal_terms_by_ωB97M-V_kJ_per_mol": 54.1, "centre": "Si2", "centre's_charge": 1.07, "centre's_neighbours": [{"atoms": "Si2–Si5", "group": "SiH₃, which leaves", "length_ang": 3.575, "bond_order": 0.09, "charge": -0.21}, {"atoms": "Si2–O1", "group": "OH", "length_ang": 1.695, "bond_order": 0.65, "charge": -0.83, "hydrogen_bonds_accepted": 2, "angle_from_the_leaving_atom": 64}, {"atoms": "Si2–Si3", "group": "SiH₃", "length_ang": 2.354, "bond_order": 0.94, "charge": 0.34, "angle_from_the_leaving_atom": 78}, {"atoms": "Si2–Si4", "group": "SiH₃", "length_ang": 2.358, "bond_order": 0.94, "charge": 0.34, "angle_from_the_leaving_atom": 80}, {"atoms": "Si2–F6", "group": "F", "length_ang": 1.639, "bond_order": 0.61, "charge": -0.59, "hydrogen_bonds_accepted": 0, "angle_from_the_leaving_atom": 164}], "other_changing_bonds": [{"atoms": "O1–H11", "length_ang": 1.035, "bond_order": 0.64}, {"atoms": "O1–H26", "length_ang": 1.527, "bond_order": 0.18}, {"atoms": "Si5–H11", "length_ang": 2.22, "bond_order": 0.2}, {"atoms": "O9–H26", "length_ang": 1.033, "bond_order": 0.63}]}, {"point": "the products' complex", "molecules": "Si₃H₇OF + SiH₄ + Cl⁻ + H₃O⁺ + 2 H₂O", "free_energy_at_25_C_kJ_per_mol": {"ωB97M-V": -91.5, "PBE0-D3(BJ)": -64.1, "r²SCAN-D4": -73.5, "LC-ωPBE-D3(BJ)": -75.8, "ωB97M-V in C-PCM": -89.3}, "energy_without_thermal_terms_by_ωB97M-V_kJ_per_mol": -147.8, "centre": "Si2", "centre's_charge": 1.1, "centre's_neighbours": [{"atoms": "Si2–Si5", "group": "SiH₄, which leaves", "length_ang": 4.255, "bond_order": 0, "charge": 0.55}, {"atoms": "Si2–O1", "group": "OH", "length_ang": 1.653, "bond_order": 0.77, "charge": -0.87, "hydrogen_bonds_accepted": 1}, {"atoms": "Si2–Si3", "group": "SiH₃", "length_ang": 2.362, "bond_order": 0.94, "charge": 0.34}, {"atoms": "Si2–Si4", "group": "SiH₃", "length_ang": 2.355, "bond_order": 0.94, "charge": 0.35}, {"atoms": "Si2–F6", "group": "F", "length_ang": 1.643, "bond_order": 0.59, "charge": -0.59, "hydrogen_bonds_accepted": 0}], "imaginary_modes_counted_as_real_per_cm": ["21i"]}], "barrier": {"at_25_C_kJ_per_mol": {"ωB97M-V": 117.0, "PBE0-D3(BJ)": 122.1, "r²SCAN-D4": 120.3, "LC-ωPBE-D3(BJ)": 135.9, "ωB97M-V in C-PCM": 129.5}, "range_over_the_methods_kJ_per_mol": 18.9, "that_range_as_percent_of_ωB97M-V's_barrier": 16, "by_ωB97M-V_it_runs": "from the separate reactants to saddle 2", "its_parts_by_ωB97M-V_kJ_per_mol": {"energy_in_a_vacuum": 61.0, "the_continuum": -6.9, "zero_point_energy": 9.4, "thermal_enthalpy": 0.4, "minus_T_times_entropy": 53.2}, "the_same_rise_by_the_structures'_B3LYP-D4_kJ_per_mol": 128.2}, "rates": [{"celsius": 25, "barrier_by_ωB97M-V_kJ_per_mol": 117.0, "log10_of_the_rate_per_second_with_1_mol_per_L_of_etchant_with_its_parts_together": {"ωB97M-V": -7.7, "PBE0-D3(BJ)": -8.6, "r²SCAN-D4": -8.3, "LC-ωPBE-D3(BJ)": -11.0, "ωB97M-V in C-PCM": -9.9}}, {"celsius": 80, "barrier_by_ωB97M-V_kJ_per_mol": 127.2, "log10_of_the_rate_per_second_with_1_mol_per_L_of_etchant_with_its_parts_together": {"ωB97M-V": -6.0, "PBE0-D3(BJ)": -6.7, "r²SCAN-D4": -6.4, "LC-ωPBE-D3(BJ)": -8.7, "ωB97M-V in C-PCM": -7.8}}], "another_path": {"mechanism": "direct: no adduct of the new group was found to lie on the path", "points": ["the reactants' complex", {"point": "saddle 3", "what": "Between the two ends of its descents, Si2–F6 forms, Si2–Si5 breaks, H11 moves from O1 to Si5, H26 moves from F6 to O9 and H28 moves from O10 to O1.", "unstable_mode_per_cm": "60i", "that_mode_mostly_changes": ["Si2–Si5", "Si5–H11"], "free_energy_at_25_C_kJ_per_mol": {"ωB97M-V": 122.4, "PBE0-D3(BJ)": 131.0, "r²SCAN-D4": 128.4, "LC-ωPBE-D3(BJ)": 145.4, "ωB97M-V in C-PCM": 140.8}, "energy_without_thermal_terms_by_ωB97M-V_kJ_per_mol": 53.3, "centre": "Si2", "centre's_charge": 1.07, "centre's_neighbours": [{"atoms": "Si2–Si5", "group": "SiH₃, which leaves", "length_ang": 3.643, "bond_order": 0.08, "charge": -0.25}, {"atoms": "Si2–O1", "group": "OH", "length_ang": 1.67, "bond_order": 0.7, "charge": -0.87, "hydrogen_bonds_accepted": 1, "angle_from_the_leaving_atom": 63}, {"atoms": "Si2–Si3", "group": "SiH₃", "length_ang": 2.354, "bond_order": 0.94, "charge": 0.35, "angle_from_the_leaving_atom": 75}, {"atoms": "Si2–Si4", "group": "SiH₃", "length_ang": 2.357, "bond_order": 0.93, "charge": 0.34, "angle_from_the_leaving_atom": 90}, {"atoms": "Si2–F6", "group": "F", "length_ang": 1.662, "bond_order": 0.57, "charge": -0.56, "hydrogen_bonds_accepted": 1, "angle_from_the_leaving_atom": 161}], "other_changing_bonds": [{"atoms": "O1–H11", "length_ang": 1.028, "bond_order": 0.65}, {"atoms": "O1–H28", "length_ang": 1.505, "bond_order": 0.19}, {"atoms": "Si5–H11", "length_ang": 2.257, "bond_order": 0.19}, {"atoms": "O10–H28", "length_ang": 1.036, "bond_order": 0.63}]}, "the products' complex"], "barrier_at_25_C_kJ_per_mol": {"ωB97M-V": 122.4, "PBE0-D3(BJ)": 131.0, "r²SCAN-D4": 128.4, "LC-ωPBE-D3(BJ)": 145.4, "ωB97M-V in C-PCM": 140.8}}, "net_reaction": {"about": "That bond's reaction with the neutral reagent, between separate molecules in the continuum with no explicit water, each at 1 mol/L but for water, which is pure. Against eight measured equilibria, ωB97M-V's net reactions are 28 kJ/mol (109%) too favourable for the four in which HF replaces a borate's OH, and 6 (47%) off on average for the rest. Against the NBS tables (Wagman et al., J. Phys. Chem. Ref. Data 11, Suppl. 2, 1982), ωB97M-V in SMD hydrates a lone HF 14 kJ/mol (43%) too weakly, and a water 4 kJ/mol (16%) too strongly, which by itself makes the side with HF too high.", "smiles": "F + O[Si]([SiH3])([SiH3])[SiH3] >> O[Si](F)([SiH3])[SiH3] + [SiH4]", "free_energy_at_25_C_kJ_per_mol": {"ωB97M-V": -133.3, "PBE0-D3(BJ)": -108.3, "r²SCAN-D4": -126.1, "LC-ωPBE-D3(BJ)": -116.9, "CCSD(T)": -126.3, "ωB97M-V in C-PCM": -134.7}, "energy_without_thermal_terms_by_ωB97M-V_kJ_per_mol": -126.2}, "other_saddles_or_held_points": {"about": "These are the structures' own B3LYP-D4 energies, with no thermal terms, above the reactants' complex. None is on the paths above.", "list": [{"between": ["the reactants' complex", "an adduct"], "is_a_saddle": true, "energy_kJ_per_mol": 39.5, "changing_bonds_ang": ["O–H 1.18", "Si–Cl 2.81", "O–H 1.24"]}, {"between": ["the reactants' complex", "an adduct"], "is_a_saddle": true, "energy_kJ_per_mol": 46.0, "changing_bonds_ang": ["Si–F 2.22", "F–H 1.20", "O–H 1.16"]}, {"between": ["the products' complex", "an adduct"], "is_a_saddle": true, "energy_kJ_per_mol": 111.8, "changing_bonds_ang": ["O–H 1.42", "Si–Si 3.22", "Si–H 2.40", "O–H 1.06"]}, {"between": ["an intermediate with the bond broken and a new group on the centre", "an adduct"], "is_a_saddle": true, "energy_kJ_per_mol": 127.3, "changing_bonds_ang": ["O–H 1.46", "Si–Si 3.57", "O–H 1.04"]}]}, "starts_in_the_search": 8508, "series": ["Si–SiH₃, with OH or SiH₃ on the centre, in which what changes is the number of SiH₃ groups on the centre", "Si(OH)–SiH₃, with SiH₃ or GeH₃ on the centre, in which what changes is the number of GeH₃ groups on the centre", "M(OH) with three M′H₃ groups, one of which leaves, in which what changes is the elements M and M′", "Si(SiH₃)(OH)R–SiH₃, in which what changes is the group R on the centre", "Si(SiH₃)₂(OH)–SiH₃ with each etchant"], "structures_ang": {"the separate cluster": ["O 1.769 0.957 -0.796", "Si 0.400 0.199 -0.180", "Si 0.738 -2.098 -0.523", "Si 0.139 0.630 2.121", "Si -1.545 0.896 -1.312", "H 1.812 1.925 -0.749", "H 1.955 -2.570 0.191", "H -0.440 -2.839 0.001", "H 0.890 -2.403 -1.970", "H 1.317 0.153 2.893", "H -0.026 2.088 2.373", "H -1.073 -0.075 2.619", "H -1.761 2.358 -1.143", "H -2.724 0.178 -0.758", "H -1.449 0.602 -2.767"], "the reactants' complex": ["O -0.710 -0.043 -0.702", "Si -0.941 -1.357 0.336", "Si -0.138 -3.227 -0.834", "Si 0.266 -1.089 2.340", "Si -3.231 -1.603 0.818", "F 3.048 0.899 -0.119", "Cl -1.055 2.798 0.318", "O 1.792 2.247 1.400", "O 0.626 3.037 -2.325", "O 1.362 0.625 -2.059", "H -0.922 0.867 -0.353", "H -0.291 -4.435 0.019", "H -0.899 -3.428 -2.095", "H 1.301 -3.053 -1.169", "H 0.028 -2.286 3.190", "H 1.724 -0.974 2.077", "H -0.184 0.116 3.084", "H -3.754 -0.403 1.524", "H -3.423 -2.791 1.693", "H -4.015 -1.796 -0.431", "H 2.090 0.675 -1.372", "H 0.065 3.209 -3.099", "H 2.501 1.499 0.546", "H 2.213 3.115 1.518", "H 0.877 2.436 1.057", "H 0.025 3.100 -1.543", "H 1.096 1.611 -2.260", "H 0.550 0.249 -1.561"], "saddle 1": ["O 0.650 -1.303 0.848", "Si -0.816 -1.106 -0.065", "Si -1.429 -2.729 -1.659", "Si -1.844 1.005 -0.154", "Si -2.281 -1.929 1.705", "F 0.417 -0.538 -1.427", "Cl 1.945 2.520 2.522", "O 1.251 3.257 -0.350", "O 2.081 1.300 -1.506", "O 2.685 0.128 0.966", "H 0.544 -1.697 1.727", "H -2.620 -3.527 -1.250", "H -0.302 -3.690 -1.833", "H -1.726 -2.152 -3.001", "H -1.424 1.826 1.017", "H -1.574 1.805 -1.381", "H -3.322 0.833 -0.049", "H -2.336 -1.107 2.958", "H -3.689 -1.983 1.203", "H -1.975 -3.319 2.175", "H 1.818 -0.481 0.887", "H 2.393 1.479 -2.410", "H 1.463 3.102 0.617", "H 1.735 4.059 -0.611", "H 1.365 0.568 -1.536", "H 1.681 2.260 -0.998", "H 2.866 0.477 0.064", "H 2.443 0.943 1.542"], "intermediate 1": ["O -0.550 0.711 0.974", "Si -1.133 -0.434 -0.216", "Si -3.118 -0.018 -1.420", "Si 0.266 -2.192 -0.921", "Si -2.229 -1.817 1.482", "F -0.296 0.729 -1.376", "Cl 3.187 2.341 2.366", "O 3.368 0.167 0.339", "O 2.265 1.016 -1.653", "O 0.736 2.761 0.728", "H -0.766 0.552 1.905", "H -3.642 1.326 -1.034", "H -4.191 -1.004 -1.113", "H -2.938 -0.003 -2.899", "H 1.429 -2.288 0.013", "H -0.449 -3.497 -0.849", "H 0.829 -2.061 -2.295", "H -3.298 -1.123 2.273", "H -2.915 -2.973 0.827", "H -1.332 -2.425 2.519", "H 1.564 2.671 1.311", "H 2.839 0.538 -0.589", "H 3.318 0.881 1.059", "H 0.135 1.827 0.822", "H 1.275 0.922 -1.577", "H 2.530 0.504 -2.434", "H 2.901 -0.618 0.679", "H 0.217 3.507 1.079"], "saddle 2": ["O 0.737 0.170 -0.301", "Si 0.011 0.199 -1.833", "Si 0.157 -1.911 -2.867", "Si -2.125 1.192 -1.721", "Si -1.534 -1.902 0.612", "F 1.016 1.231 -2.614", "Cl 3.340 1.983 2.508", "O 0.485 2.001 1.599", "O 3.206 0.011 0.338", "O -1.115 0.821 3.159", "H 0.173 -0.551 0.181", "H 0.529 -1.754 -4.300", "H -1.156 -2.597 -2.789", "H 1.193 -2.736 -2.193", "H -2.195 2.356 -2.647", "H -3.152 0.200 -2.123", "H -2.398 1.660 -0.339", "H -2.019 -1.530 2.013", "H -2.892 -1.989 -0.056", "H -1.287 -3.378 0.856", "H -1.395 -0.017 2.736", "H 3.309 0.708 1.095", "H 1.419 2.042 1.989", "H 0.551 1.388 0.804", "H 3.776 0.286 -0.406", "H 2.223 0.038 0.020", "H -0.148 1.522 2.279", "H -0.708 0.557 4.001"], "the products' complex": ["O 1.025 -1.300 0.856", "Si 1.652 -1.274 -0.673", "Si 3.015 0.622 -1.032", "Si -0.083 -1.749 -2.192", "Si -0.759 2.217 -1.002", "F 2.673 -2.556 -0.793", "Cl 2.314 0.547 2.798", "O -0.732 1.034 3.164", "O -1.374 -1.053 1.863", "O -3.309 -0.658 0.212", "H 1.488 -0.734 1.551", "H 4.305 0.453 -0.316", "H 3.288 0.730 -2.490", "H 2.348 1.865 -0.578", "H -1.165 -0.737 -2.096", "H 0.459 -1.749 -3.575", "H -0.647 -3.090 -1.885", "H -2.214 2.191 -1.288", "H -0.008 1.881 -2.236", "H -0.365 3.569 -0.534", "H -1.195 -0.177 2.390", "H -3.018 -0.521 -0.705", "H 0.257 0.985 3.086", "H -0.984 1.849 2.700", "H -2.119 -0.893 1.179", "H -0.444 1.219 0.045", "H -0.511 -1.240 1.376", "H -3.894 -1.432 0.175"], "saddle 3": ["O 0.604 0.252 0.887", "Si 0.996 -0.141 -0.688", "Si 3.314 -0.386 -1.016", "Si -0.376 -1.840 -1.576", "Si 2.101 -2.426 1.925", "F 0.542 1.251 -1.475", "Cl -1.398 4.106 1.367", "O -3.275 0.790 -0.239", "O -1.747 2.665 -1.178", "O -1.599 1.144 1.783", "H 1.010 -0.509 1.449", "H 3.683 0.168 -2.348", "H 3.671 -1.826 -0.988", "H 4.068 0.344 0.034", "H 0.205 -3.172 -1.277", "H -0.485 -1.678 -3.050", "H -1.736 -1.753 -0.980", "H 2.068 -3.675 1.059", "H 3.595 -2.394 2.209", "H 1.639 -3.054 3.233", "H -1.518 2.155 1.751", "H -2.400 1.925 -0.919", "H -3.251 -0.078 -0.676", "H -2.302 0.909 1.102", "H -4.215 1.006 -0.116", "H -0.884 2.221 -1.371", "H -1.608 3.235 -0.332", "H -0.704 0.762 1.429"]}, "run_times": ["search by a learned potential (OrbMol-v2) plus a model of solvation (28 atoms): 453 s on 32 vCPUs (AMD EPYC).", "convergence of saddles, with the descents to their ends, by B3LYP-D4 in C-PCM water, in PySCF, 9 runs (28 atoms): 66 to 2,793 s each on 8 vCPUs (AMD EPYC, Intel Xeon).", "relaxation of the lowest candidates by B3LYP-D4 in C-PCM water, in PySCF, 4 runs (28 atoms): 111 to 783 s each on 8 vCPUs (AMD EPYC, Intel Xeon).", "vibrations by B3LYP-D4 in C-PCM water, in PySCF, 6 runs (28 atoms): 466 to 738 s each on 32 vCPUs (AMD EPYC).", "def2-TZVPD single points in PySCF, in four functionals in SMD water, and in ωB97M-V also in C-PCM and a vacuum, 12 runs (2 to 28 atoms): 11 to 1,091 s each on 4 vCPUs (AMD EPYC).", "search by a learned potential (OrbMol-v2) plus a model of solvation, 3 runs (12 to 15 atoms): 21 to 255 s each on 16 vCPUs (AMD EPYC, Intel Xeon).", "relaxation of the lowest candidates by B3LYP-D4 in C-PCM water, in PySCF, 5 runs (2 to 15 atoms): 12 to 258 s each on 4 vCPUs (AMD EPYC).", "vibrations by B3LYP-D4 in C-PCM water, in PySCF (15 atoms): 125 s on 16 vCPUs (AMD EPYC).", "vibrations by B3LYP-D4 in C-PCM water, in PySCF, 4 runs (2 to 13 atoms): 7 to 212 s each on 4 vCPUs (AMD EPYC).", "search by a learned potential (OrbMol-v2) plus a model of solvation, 2 runs (2 to 5 atoms): 11 to 16 s each on 4 vCPUs (AMD EPYC)."]}